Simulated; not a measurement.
{"formula": "Mg4IrAu3", "space_group": "P4/mmm", "property": "relaxed structure and formation energy", "method": {"name": "r²SCAN", "program": "dft", "known_error": "On alloys and other crystals with few anions or none in our tests, it missed measured formation enthalpies by 0.05 eV per atom and volumes by 1.5% on average. Its competing phases and elements may have used any of our builds. Put on one zero, their energies agreed within 0.13 meV per atom in nine of ten, but about one magnetic run in fifty ended in another state."}, "notes": ["A learned potential took the relaxation's first steps, and DFT finished it. No distortion of lower symmetry was looked for, except any that an order of spins or orbitals brings, so the crystal may be unstable against one.", "The values with spin–orbit coupling rest on a further run, with no atom moved. All the others leave it out.", "The hull is built from a list of measured and predicted phases of these elements, in the same method. Most of those were relaxed by a learned potential and then loosely by DFT, which in a few left the potential's cell as it was.", "In our tests the cohesive energies of 22 transition metals missed by 0.4 eV per atom on average, and a compound carries its elements' errors in proportion.", "The states at the Fermi level are averaged over about 0.1 eV.", "A label such as Mg1 counts that element's sites, in the structure's order.", "The formation energy is relative to hcp Mg, fcc Ir and fcc Au.", "Our list of phases has no other structure of this formula, so none was compared."], "structure": {"cell": {"a": 3.209, "c": 12.993}, "sites": [["Mg", "2g", 0, 0, 0.1112], ["Mg", "2g", 0, 0, 0.37], ["Ir", "1c", 0.5, 0.5, 0], ["Au", "1d", 0.5, 0.5, 0.5], ["Au", "2h", 0.5, 0.5, 0.2401]], "relaxed_in": "r²SCAN", "before_relaxation": {"source": "a calculated one from the Alexandria database", "space_group": "P4/mmm", "cell": {"a": 3.252, "c": 13.031}, "sites": [["Mg", "2g", 0, 0, 0.1113], ["Mg", "2g", 0, 0, 0.3707], ["Ir", "1c", 0.5, 0.5, 0], ["Au", "1d", 0.5, 0.5, 0.5], ["Au", "2h", 0.5, 0.5, 0.2405]]}}, "values": {"formation_energy_eV_per_atom": -0.552, "energy_above_hull_meV_per_atom": 6, "cohesive_energy_eV_per_atom": 3.58, "band_gap_eV": 0.0, "states_at_fermi_level_per_eV_per_atom": 0.25, "unenhanced_sommerfeld_coefficient_mJ_per_K2_per_mol_of_atoms": 0.58, "density_g_per_cm3": 10.93, "volume_Å3_per_atom": 16.72, "magnetic_order": "none", "formation_energy_with_spin_orbit_eV_per_atom": -0.552, "band_gap_with_spin_orbit_eV": 0.0, "states_at_fermi_level_with_spin_orbit_per_eV_per_atom": 0.25, "dimensions_of_bonding": 3, "is_polar": false, "nearest_neighbours_Å": {"Mg–Ir": 2.69, "Mg–Au": 2.82}, "neighbours": {"Mg1": "4 Ir at 2.69 Å, 4 Au at 2.82 Å and 5 Mg (1 at 2.89 and 4 at 3.21 Å)", "Mg2": "8 Au at 2.83 Å and 4 Mg at 3.21 Å", "Ir": "8 Mg at 2.69 Å and 2 Au at 3.12 Å", "Au1": "8 Mg at 2.83 Å and 4 Au at 3.21 Å", "Au2": "8 Mg (4 at 2.82 and 4 at 2.83 Å), 1 Ir at 3.12 Å and 4 Au at 3.21 Å"}, "shortest_distances_of_other_pairs_Å": {"Ir–Ir": 3.21}, "lowest_mixture_of_other_formulas": [{"formula": "MgAu", "space_group": "Pm-3m", "share_of_atoms": 0.5, "formation_energy_eV_per_atom": -0.61, "structure_is_from": "the Materials Project"}, {"formula": "Mg2IrAu", "space_group": "P4/mmm", "share_of_atoms": 0.5, "formation_energy_eV_per_atom": -0.508, "structure_is_from": "Alexandria"}], "energy_above_that_mixture_meV_per_atom": 6}, "notes_on_the_results": {"notes": ["No lower state came from starting with parallel or opposed spins."]}, "run_times": {"relaxation_and_ground_state": ["The learned potential PET-MAD, first guess at the structure, which DFT may not use (8 atoms): 14 s on 4 vCPUs (Intel Xeon).", "r²SCAN single point, 9 runs: from 8 s (8 atoms, 64 k-points, spin-polarised) to 26 s (16 atoms, 128 k-points, spin-polarised, light settings) on 4 vCPUs (AMD EPYC), summing to 2.3 min.", "r²SCAN single point (16 atoms, 128 k-points, spin-polarised, light settings): 14 s on 16 vCPUs (AMD EPYC).", "r²SCAN relaxation (8 atoms, 256 k-points, 6 steps): 16 s on 4 vCPUs (AMD EPYC).", "r²SCAN single point with band energies (8 atoms, 324 k-points, bands at 175 k-points): 19 s on 4 vCPUs (AMD EPYC).", "r²SCAN single point with density of states (8 atoms, 243 k-points, 1,944-point k-mesh for the density of states): 14 s on 4 vCPUs (AMD EPYC).", "r²SCAN+SOC single point with density of states (8 atoms, 243 k-points, 1,944-point k-mesh for the density of states): 23 s on 16 vCPUs (AMD EPYC).", "Together these used 23 vCPU-minutes."]}}